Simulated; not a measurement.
{"film": "amorphous InGaZnO₄ (cooled at 3 K/ps)", "defect": "an oxygen vacancy", "method": "Plane-wave PAW DFT in our DFT code, at the one k-point (¼, ¼, ¼) and at the film's own fixed lattice. r²SCAN found the structures, with the middle of a smooth cutoff at 330 eV in the searches and then at 540 eV. HSE06, DD-PBE0 and HISS are single points at those structures, at 510 eV. DD-PBE0 has 1/ε∞ = 0.275 of exact exchange, by the film's calculated ε∞, and HISS is a double range-separated hybrid. An even number of electrons was relaxed without spin, and then tested for a lower magnetic state in r²SCAN, but in the hybrids only at saddles with a narrow gap. \"HSE06, relaxed\" is no single point, but has each structure converged again in HSE06. At each charge DFT relaxed starting structures about the site, and for a full shell that stayed there a learned potential proposed more. The lowest form at the site was taken, which needn't be the lowest in the cell. Where hops were searched, it then settled, step by step, into any lower minimum that it reaches with its electrons kept, either over less than 0.2 eV or, if that minimum is no hop away, by a way no higher than its lowest hop. Values are for the settled form unless they say otherwise. A vacancy lies at that O site of the perfect film which is left over when all O are matched to those by the least movement, so it can move while trapped electrons stay on some of the same metals. An ionised one often settles at another site, and its main level then includes that move. Annealing, which wasn't done, would let an ionised one find lower sites and the glass close up further about it, and so raise its levels. A formation energy has the Fermi level at the conduction edge, counts O from ½O₂ and H from ½H₂ at rest, and has Kumagai and Oba's correction for a charge's images. A level (q/q′) is the Fermi level at which those charges tie. Levels are counted from the same method's conduction edge in the perfect cell, with its atoms at rest, so a negative one is in the gap and a positive one in the band. A hop moves an O or H by over 1.5 Å to another site, or changes what an H is bonded to. It keeps any trapped electrons at every minimum and saddle on its way, and in r²SCAN has a barrier back of at least 0.15 eV. Its barrier is r²SCAN's highest saddle over the start, with no zero-point energy or correction for images. Where it has several, those within 0.1 eV of that one were tested too, and some lower ones, as where its prefactor is large. Its rate adds the waiting time over any of them that lengthens the wait by a quarter or more in some method. An untested one may still be the slowest. A rate is along that one way, and counts no time in any minimum but the start. A hop's end may fall further. A single hop may be undone, so these aren't the activation energies of diffusion. Rates are from harmonic transition-state theory with quantum modes and no thermal expansion, times Skodje and Truhlar's tunnelling factor for a parabolic barrier. A prefactor is one saddle's rate divided by exp(−barrier/kT), so it includes the zero-point energy, which the barrier leaves out. Every method's rate has r²SCAN's prefactor, in which any other mode within 15 cm⁻¹ of zero counts as 15. A site that has no such form, as one that traps nothing, has no value. A hop is a site's lowest of its sort in r²SCAN, even where the defect would sooner ionise. A site has no value where none of that sort was converged, and may have none where its search suggests a lower one, so those that have one needn't be typical. Nor has it one in a method in which the hop is shallow, with a filled level at its start or a counted saddle over the conduction edge or within 0.3 eV of it. Two sites of a cell that give the same values, as where they lead to one form, count once. Each quantity is over the sites that have it in all the methods shown, and a method that lacks over a fifth of its sites isn't shown. Sites are grouped by the metals about the vacant site, the hydroxyl's O or the hydride, and for a level about the O that was taken out.", "film's_making": "The film is modelled by 8 cubic, periodic and stoichiometric cells of 168 atoms, with no surface and no hydrogen of their own. A learned potential cooled each from a melt, at 3 K/ps from 1,900 to 700 K, at no pressure. r²SCAN relaxed the cells to zero pressure, though a cube keeps a shear stress of about 1 GPa, and aged them: it put a vacancy (neutral, and +2) or a proton at each O, or a hydride beside each metal atom, relaxed, undid that and relaxed again, and kept any form that was over 0.04 eV lower with no O–O or metal–metal bond. A wider search can still find lower ones. A sputtered or ALD film isn't made so, and its structure may differ.", "known_errors": {"levels": "At 34 sites r²SCAN's search was repeated with twice the effort and another seed. Of their 60 forms, 49 kept their energy within 0.05 eV. Seven came out lower, by up to 0.4 eV (about 30% of r²SCAN's gap), and four higher, by up to 0.75. Forms in five compositions were relaxed again in cells eight times as large, in r²SCAN at the lower cutoff and with no new search. Some bare vacancies then gave their electrons to the band, and fell by 0.4 to 1.5 eV (30% of r²SCAN's gap or more), so the small cell can hold forms that a film wouldn't. They were all three neutral ones whose filled level lay within 0.3 eV of the conduction edge, three of 13 from there to 0.7, and seven of nine at +1 within 0.6, but none of 13 deeper forms. With electrons kept at the defect, 39 levels moved by 0.05 eV (root mean square; 4% of that gap), and 81 formation energies by 0.06, but 20 others, in which more than five atoms move over 0.5 Å, by 0.18 (15%). At the same structures, 16 r²SCAN levels differed in VASP by 0.04 eV, and 40 formation energies by 0.07 (root mean squares; 3 and 5% of the gap). From each method's conduction edge, 29 levels lay on average 0.57 eV higher in r²SCAN than in the RPA with G₀W₀'s edge, and 0.40 higher in HSE06 (19 and 14% of G₀W₀'s gap). DD-PBE0's and HISS's differed from the RPA's by 2 and 5% of it (root mean squares), though their gaps are 17% wider. Where the ionised vacancy barely stays at its site, how far it settles depends on the search. ", "hops": "At 34 sites r²SCAN's search was repeated with twice the effort and another seed. Of their 50 lowest barriers, 37 stayed within 0.05 eV. The rest moved by a median of 24%, and three several-fold, mostly as the defect began in another form. At the full cutoff and with opposite finite differences, 12 hops' r²SCAN prefactors moved by 0.08 of a decade (root mean square; 20%), but the harmonic approximation itself wasn't tested. Converged again in cells eight times as large, in r²SCAN at the lower cutoff, 61 barriers moved by 0.10 eV (root mean square; 12% of their mean), and most where the defect rearranges the film widely. Nine more had saddles whose filled level lay over r²SCAN's conduction edge or within 0.3 eV of it, and at least four of those ionised. Even with their electrons kept at the defect, the nine fell by 25% on average (17% in HSE06 at those structures), and two by over 75%. At the same structures, 31 r²SCAN barriers differed in VASP by 0.05 eV (root mean square; 6%). Against the RPA at the same structures, 36 barriers of defects with H were on average 12% lower in r²SCAN, and 7 to 8% in HSE06 and DD-PBE0, while HISS's scattered by 12%. For 24 of bare vacancies, the root mean square difference was 5% in HSE06 and DD-PBE0, 10% in r²SCAN and 14% in HISS. "}, "lab_check": {"levels": "We found no measured thermodynamic level or formation energy of this defect in an amorphous film, so those and their trends with composition are unchecked. In crystalline ZnO, each method makes the vacancy deep, with no stable +1 charge, as is observed. Its filled level's depth there was 32% (1.0 eV) less than its absorption peak's energy in HSE06, which misses our bar of 0.8 eV, and 9 to 11% less in DD-PBE0 and HISS. With no bar set, 53 neutral vacancies' filled levels in amorphous InGaZnO₄ were compared with the mean optical depths of states in two sorts of transistor, which were put down to vacancies only by comparison with DFT. On average HSE06's were 17 and 31% too shallow, DD-PBE0's 36 and 13% too deep, and HISS's within 15%. HSE06's gap of amorphous InGaZnO₄ is 21% under measured ones, and DD-PBE0's and HISS's are 8 to 9% over.", "hops": "We found no measured barrier or rate that is known to be this defect's, so these values are unchecked. Models of films' anneals and transistors' drift that were built on like calculations have missed their tests against measurements."}, "density_g/cm³": 5.88, "sites": "32 in 8 cells, each chosen at random, apart from its cell's others", "of_which_are_in_a_lower_form_of_their_cell,_to_which_the_defect_led,_and_needn't_be_typical": 2, "mean_gap_eV": {"r²SCAN": 1.47, "HSE06": 2.59, "DD-PBE0": 3.53, "HISS": 3.52, "HSE06, relaxed": 2.65}, "sites_that_trap_no_further_electrons_in_r²SCAN,_which_alone_searched_them": 1, "other_sites_by_their_stable_charge_at_the_conduction_edge,_before_any_hop": {"r²SCAN": {"+2": 28, "0": 3}, "HISS": {"0": 19, "+2": 12}}, "sites_whose_lowest_way_out_found_in_r²SCAN_is_to_ionise,_by_charge": {"0": 29}, "the level (+2/0) from the conduction edge, in eV": {"sites": 31, "mean": {"r²SCAN": 0.4, "HSE06": 0.21, "DD-PBE0": -0.17, "HISS": -0.07, "HSE06, relaxed": 0.18}, "standard_deviation": {"r²SCAN": 0.4, "HSE06": 0.42, "DD-PBE0": 0.42, "HISS": 0.45, "HSE06, relaxed": 0.42}, "least": {"r²SCAN": -0.57, "HSE06": -0.83, "DD-PBE0": -1.22, "HISS": -1.17, "HSE06, relaxed": -0.85}, "most": {"r²SCAN": 1.21, "HSE06": 1.04, "DD-PBE0": 0.66, "HISS": 0.76, "HSE06, relaxed": 1.02}, "HSE06's_mean_by_the_metals": {"In2Ga": "0.32 at 3 sites", "InGaZn": "-0.16 at 4 sites", "InGaZn2": "0.02 at 6 sites"}, "note": "It leaves out the 1 at which r²SCAN traps nothing, and so is probably too deep for the film as a whole. At 2 of those 31 sites it rests on a form that is shallow in r²SCAN, with a filled level over the conduction edge or within 0.3 eV of it, and half or more of such forms ionised in a larger cell."}, "the level (+2/0) from the conduction edge once each charge has made the most downhill of its lowest few hops, if any, in eV": {"sites": 30, "mean": {"r²SCAN": 0.49, "HSE06": 0.31, "DD-PBE0": -0.08, "HISS": 0.03, "HSE06, relaxed": 0.28}, "standard_deviation": {"r²SCAN": 0.33, "HSE06": 0.33, "DD-PBE0": 0.34, "HISS": 0.35, "HSE06, relaxed": 0.33}, "least": {"r²SCAN": -0.09, "HSE06": -0.26, "DD-PBE0": -0.65, "HISS": -0.64, "HSE06, relaxed": -0.28}, "most": {"r²SCAN": 1.21, "HSE06": 1.04, "DD-PBE0": 0.66, "HISS": 0.76, "HSE06, relaxed": 1.02}, "HSE06's_mean_by_the_metals": {"In2Ga": "0.32 at 3 sites", "InGaZn": "0.25 at 4 sites", "InGaZn2": "0.13 at 6 sites"}, "note": "It leaves out the 1 at which r²SCAN traps nothing, and so is probably too deep for the film as a whole. At 2 of those 30 sites it rests on a form that is shallow in r²SCAN, with a filled level over the conduction edge or within 0.3 eV of it, and half or more of such forms ionised in a larger cell."}, "the level (+2/0) from the conduction edge with both charges at the chosen site, before any settling elsewhere, in eV": {"sites": 28, "mean": {"r²SCAN": 0.07, "HSE06": -0.15, "DD-PBE0": -0.54, "HISS": -0.48, "HSE06, relaxed": -0.17}, "standard_deviation": {"r²SCAN": 0.37, "HSE06": 0.39, "DD-PBE0": 0.4, "HISS": 0.41, "HSE06, relaxed": 0.39}, "least": {"r²SCAN": -0.63, "HSE06": -0.92, "DD-PBE0": -1.34, "HISS": -1.38, "HSE06, relaxed": -0.94}, "most": {"r²SCAN": 0.96, "HSE06": 0.79, "DD-PBE0": 0.4, "HISS": 0.45, "HSE06, relaxed": 0.75}, "HSE06's_mean_by_the_metals": {"In2Ga": "-0.20 at 3 sites", "InGaZn": "-0.37 at 4 sites", "InGaZn2": "-0.03 at 6 sites"}, "note": "It leaves out the 1 at which r²SCAN traps nothing, and so is probably too deep for the film as a whole. At 2 of those 28 sites it rests on a form that is shallow in r²SCAN, with a filled level over the conduction edge or within 0.3 eV of it, and half or more of such forms ionised in a larger cell."}, "the formation energy at charge +2, in eV": {"sites": 32, "mean": {"r²SCAN": 2.88, "HSE06": 3.06, "DD-PBE0": 3.89, "HISS": 4.06, "HSE06, relaxed": 3.12}, "standard_deviation": {"r²SCAN": 0.72, "HSE06": 0.75, "DD-PBE0": 0.76, "HISS": 0.81, "HSE06, relaxed": 0.75}, "least": {"r²SCAN": 1.63, "HSE06": 1.84, "DD-PBE0": 2.68, "HISS": 2.94, "HSE06, relaxed": 1.89}, "most": {"r²SCAN": 5.02, "HSE06": 5.4, "DD-PBE0": 6.25, "HISS": 6.54, "HSE06, relaxed": 5.45}, "HSE06's_mean_by_the_metals": {"In2Ga": "2.65 at 3 sites", "In2GaZn": "2.87 at 4 sites", "In3": "3.47 at 3 sites", "InGaZn": "4.08 at 3 sites", "InGaZn2": "3.51 at 6 sites"}}, "the formation energy at charge 0, in eV": {"sites": 31, "mean": {"r²SCAN": 3.68, "HSE06": 3.5, "DD-PBE0": 3.56, "HISS": 3.94, "HSE06, relaxed": 3.5}, "standard_deviation": {"r²SCAN": 0.39, "HSE06": 0.41, "DD-PBE0": 0.42, "HISS": 0.43, "HSE06, relaxed": 0.41}, "least": {"r²SCAN": 2.86, "HSE06": 2.57, "DD-PBE0": 2.61, "HISS": 2.88, "HSE06, relaxed": 2.58}, "most": {"r²SCAN": 4.4, "HSE06": 4.22, "DD-PBE0": 4.27, "HISS": 4.71, "HSE06, relaxed": 4.22}, "HSE06's_mean_by_the_metals": {"In2Ga": "3.23 at 3 sites", "InGaZn": "3.44 at 4 sites", "InGaZn2": "3.59 at 6 sites"}, "note": "At 2 of those 31 sites it rests on a form that is shallow in r²SCAN, with a filled level over the conduction edge or within 0.3 eV of it, and half or more of such forms ionised in a larger cell."}, "the trapped electrons' Kohn–Sham level, where it's the highest filled one, at charge 0, from the conduction edge, in eV": {"sites": 31, "mean": {"r²SCAN": -0.84, "HSE06": -1.47, "DD-PBE0": -2.31, "HISS": -2.02, "HSE06, relaxed": -1.53}, "standard_deviation": {"r²SCAN": 0.3, "HSE06": 0.38, "DD-PBE0": 0.41, "HISS": 0.47, "HSE06, relaxed": 0.34}, "least": {"r²SCAN": -1.43, "HSE06": -2.16, "DD-PBE0": -3.03, "HISS": -2.82, "HSE06, relaxed": -2.17}, "most": {"r²SCAN": -0.15, "HSE06": -0.53, "DD-PBE0": -1.3, "HISS": -0.83, "HSE06, relaxed": -0.82}, "HSE06's_mean_by_the_metals": {"In2Ga": "-1.43 at 3 sites", "InGaZn": "-1.44 at 4 sites", "InGaZn2": "-1.43 at 6 sites"}, "note": "It leaves out any site whose level is buried in the valence band in one of these methods, and so may be too shallow. At 2 of those 31 sites it rests on a form that is shallow in r²SCAN, with a filled level over the conduction edge or within 0.3 eV of it, and half or more of such forms ionised in a larger cell."}, "the barrier of the lowest hop found at charge +2 (the vacancy moves), in eV": {"sites": 31, "mean": {"r²SCAN": 0.7, "HSE06": 0.72, "DD-PBE0": 0.73, "HISS": 0.78, "HSE06, relaxed": 0.73}, "standard_deviation": {"r²SCAN": 0.35, "HSE06": 0.34, "DD-PBE0": 0.35, "HISS": 0.38, "HSE06, relaxed": 0.34}, "least": {"r²SCAN": 0.2, "HSE06": 0.19, "DD-PBE0": 0.19, "HISS": 0.18, "HSE06, relaxed": 0.19}, "most": {"r²SCAN": 1.68, "HSE06": 1.6, "DD-PBE0": 1.6, "HISS": 1.58, "HSE06, relaxed": 1.61}, "HSE06's_mean_by_the_metals": {"In2GaZn": "0.58 at 4 sites", "In3": "0.38 at 3 sites", "InGaZn": "0.76 at 3 sites"}}, "log10 of the rate per second of the lowest hop found at charge +2 (the vacancy moves), at 100 °C": {"sites": 29, "mean": {"r²SCAN": 3.3, "HSE06": 3.0, "DD-PBE0": 2.9, "HISS": 2.1, "HSE06, relaxed": 3.0}, "standard_deviation": {"r²SCAN": 4.8, "HSE06": 4.6, "DD-PBE0": 4.6, "HISS": 4.9, "HSE06, relaxed": 4.6}}, "log10 of the rate per second of the lowest hop found at charge +2 (the vacancy moves), at 250 °C": {"sites": 29, "mean": {"r²SCAN": 6.1, "HSE06": 5.9, "DD-PBE0": 5.8, "HISS": 5.3, "HSE06, relaxed": 5.9}, "standard_deviation": {"r²SCAN": 3.4, "HSE06": 3.3, "DD-PBE0": 3.3, "HISS": 3.5, "HSE06, relaxed": 3.3}}, "log10 of the rate per second of the lowest hop found at charge +2 (the vacancy moves), at 400 °C": {"sites": 29, "mean": {"r²SCAN": 7.6, "HSE06": 7.5, "DD-PBE0": 7.4, "HISS": 7.0, "HSE06, relaxed": 7.5}, "standard_deviation": {"r²SCAN": 2.7, "HSE06": 2.5, "DD-PBE0": 2.5, "HISS": 2.7, "HSE06, relaxed": 2.5}}, "the barrier of the lowest hop found at charge 0 (the vacancy moves), in eV": {"sites": 23, "mean": {"DD-PBE0": 1.73}, "standard_deviation": {"DD-PBE0": 0.44}, "least": {"DD-PBE0": 0.85}, "most": {"DD-PBE0": 2.45}, "note": "In r²SCAN the defect would probably ionise first at 21 of them, and the hop is shallow at 18 of them, where a larger cell would probably lower its barrier."}, "log10 of the rate per second of the lowest hop found at charge 0 (the vacancy moves), at 100 °C": {"sites": 23, "mean": {"DD-PBE0": -9.3}, "standard_deviation": {"DD-PBE0": 5.8}}, "log10 of the rate per second of the lowest hop found at charge 0 (the vacancy moves), at 250 °C": {"sites": 23, "mean": {"DD-PBE0": -2.7}, "standard_deviation": {"DD-PBE0": 4.2}}, "log10 of the rate per second of the lowest hop found at charge 0 (the vacancy moves), at 400 °C": {"sites": 23, "mean": {"DD-PBE0": 1.0}, "standard_deviation": {"DD-PBE0": 3.3}}}